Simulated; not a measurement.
{"formula": "BaIr2Sb2", "space_group": "P2_1/m", "property": "plasma frequency and Fermi velocity", "method": {"name": "r²SCAN", "program": "The DFT code and BoltzTraP2 26.3.1", "known_error": "In our tests on 28 metals, its plasma frequencies missed the measured ones by 13% in the median and were mostly too high, most of all in the magnets Fe and FeSn, at 1.7 and 2.6 times the measured."}, "notes": ["BoltzTraP2 interpolated the bands from 1806 irreducible k-points. The sums over the Fermi surface are at 300 K, without spin–orbit coupling. The plasma frequency is Drude's, unscreened. All electrons are taken to have one mean free path λ, which isn't calculated. Correlations that make electrons heavier are left out."], "values": {"plasma_frequency_eV": 3.38, "rms_fermi_velocity_1e5_m_per_s": 4.51, "resistivity_times_mean_free_path_1e-16_ohm_m2": 21.3, "lowest_plasma_frequency_eV": 2.19, "highest_plasma_frequency_eV": 4.31, "resistivity_times_mean_free_path_along_best_axis_1e-16_ohm_m2": 13.6, "resistivity_times_mean_free_path_along_worst_axis_1e-16_ohm_m2": 49.7}, "structure": {"cell": {"a": 4.767, "b": 4.687, "c": 10.411, "beta": 91.73}, "sites": [["Ba", "2e", 0.2408, 0.25, 0.2496], ["Ir", "2e", 0.2604, 0.25, 0.6195], ["Ir", "2e", 0.8128, 0.25, 0.0061], ["Sb", "2e", 0.2926, 0.25, 0.8804], ["Sb", "2e", 0.7528, 0.25, 0.5012]], "relaxed_in": "r²SCAN", "starting_structure": "a calculated one, made by putting other elements into a structure from the Materials Project or the Crystallography Open Database and relaxing it with the learned potential PET-OMat"}, "ground_state": {"method": "r²SCAN", "program": "dft", "energy_above_hull_meV_per_atom": 50, "magnetic_order": "none"}, "notes_on_the_results": {"notes": ["The plasma frequency is 4.31 eV along b, 3.31 at 7° from a and 2.19 at 7° from the normal to the ab plane, with a root mean square of 3.38. On their own k-mesh, these sums have 0.50 states per eV and atom at the Fermi level.", "The resistivity times λ is 13.6 × 10⁻¹⁶ Ω m² along b, 21.2 at 4° from a and 49.7 at 4° from the normal to the ab plane, with a harmonic mean of 21.3."]}, "run_times": {"this_property": ["r²SCAN single point with band energies, 8 runs (10 atoms, 196 k-points): from 12 s (bands at 252 k-points) to 35 s (bands at 903 k-points) on 16 vCPUs (AMD EPYC), summing to 3.0 min.", "BoltzTraP2, band interpolation and Boltzmann transport, 4 runs (10 atoms, 8 bands): from 3 s (88 irreducible k-points) to 17 s (1,806 irreducible k-points) on 4 vCPUs (AMD EPYC), summing to 30 s.", "Together these used 51 vCPU-minutes."]}}